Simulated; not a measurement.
{"formula": "MgHg3Cl8", "space_group": "R-3m", "property": "refractive index and optical absorption", "method": {"name": "r²SCAN+rVV10 by independent particles, moved to HSE06's gap, without excitons, local fields, phonons or spin–orbit coupling", "program": "dft", "known_error": "In our tests on 54 crystals with direct gaps over 1.2 eV, it missed the refractive index measured below the gap by 3% on average, while Abbe numbers were about a quarter too high, and absorption near the edge was often only half the measured."}, "notes": ["Local fields would lower the index and the absorption most for light polarised perpendicular to its layers. In our tests on four layered semiconductors, that index less the one within the layers was 0.2 to 0.6 too high, so a large birefringence may be half the real one, and a small one many times too small or of the wrong sign. If p, d or f levels of Hg form a band edge, spin–orbit coupling mixes them, which can brighten a weak or forbidden transition, though not one that parity forbids, and can shrink the spread between polarisations.", "The onsets share the error of HSE06's gap. In our tests on 150 semiconductors to which it gave 1 to 4 eV, HSE06 missed the measured gap by 0.3 eV on average, and was up to about 1 eV too narrow in ionic ones.", "The remaining notes are on the crystal's structure and ground state.", "The gap of a halide in r²SCAN+rVV10 is typically 25 to 35% too narrow, by our tests."], "structure": {"cell": {"a": 7.678, "c": 17.433}, "sites": [["Mg", "3a", 0, 0, 0], ["Hg", "9e", 0.5, 0, 0], ["Cl", "6c", 0, 0, 0.2496], ["Cl", "18h", 0.1571, 0.8429, 0.082]], "relaxed_in": "r²SCAN+rVV10", "starting_structure": "a calculated one from the Alexandria database"}, "values": {"refractive_index_at_long_wavelengths": 1.95, "electronic_permittivity": 3.82, "refractive_index_at_589_nm": 2.01, "refractive_index_at_589_nm_by_polarisation": {"across c": 2.03, "along c": 1.96}, "birefringence_at_long_wavelengths": 0.062, "birefringence_at_589_nm": 0.067, "abbe_number": 24, "onset_of_direct_absorption_at_1_per_μm_eV": 3.99, "onset_above_band_gap_eV": 0.59, "onset_of_direct_absorption_at_10_per_μm_eV": 4.54, "direct_absorption_at_589_nm_per_μm": 0, "efficiency_of_an_ideal_solar_cell_0.5_μm_thick_by_direct_absorption_percent": 0.2}, "ground_state": {"method": "r²SCAN+rVV10", "program": "dft", "energy_above_hull_meV_per_atom": 32, "magnetic_order": "none"}, "notes_on_the_results": {"notes": ["Every transition is moved up by 0.84 eV, which makes the least direct gap 3.39 eV, as in HSE06. That is also its band gap.", "The transition across r²SCAN+rVV10's least direct gap, at Γ, is forbidden or nearly so: its Kane energy 2|p|²/m is under 0.01 eV. The first transition at that point whose mean Kane energy is 1 eV or more lies 0.59 eV higher.", "Direct absorption that is under 1 per μm, but can still matter in a thick piece, begins at the least direct gap of 3.39 eV.", "Some polarisation reaches 1 per μm at 3.95 eV, and at 4.11 eV all of them do, a spread of 0.15 eV. By axis, it is first reached at 4.11 eV across c and 3.95 eV along c.", "Up to 10 eV, the mean ε₂, smoothed by 0.1 eV, has peaks of 6.0 at 6.2 eV and 3.3 at 7.4 eV.", "The remaining notes are on the crystal's structure and ground state.", "The crystal's relaxation began in space group C2/m with 12 atoms in the primitive cell, and ended within 0.03 Å of the higher symmetry of space group R-3m."]}, "run_times": {"this_property": ["HSE06 single point with band energies (12 atoms, 36 k-points, bands at 5 k-points): 48 s on 16 vCPUs (Intel Xeon).", "r²SCAN+rVV10 single point with independent-particle optics (12 atoms, 60 k-points, 118 bands, k·p interpolation between the k-points): 82 s on 4 vCPUs (Intel Xeon).", "r²SCAN+rVV10 single point with independent-particle optics (12 atoms, 60 k-points, 1 k-point for the optics, 25 empty bands): 37 s on 4 vCPUs (Intel Xeon).", "Together these used 21 vCPU-minutes."]}}